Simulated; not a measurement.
{"formula": "Mn2O2Se", "space_group": "I4/mmm", "property": "relaxed structure and formation energy", "method": {"name": "r²SCAN", "program": "dft", "known_error": "On oxides and halides in our tests, it missed measured formation enthalpies by 0.07 eV per atom and volumes by 1% on average. Its competing phases and elements may have used any of our builds. Put on one zero, their energies agreed within 0.13 meV per atom in nine of ten, but about one magnetic run in fifty ended in another state."}, "notes": ["A learned potential took the relaxation's first steps, and DFT finished it. No distortion of lower symmetry was looked for, except any that an order of spins or orbitals brings, so the crystal may be unstable against one.", "The hull is built from a list of measured and predicted phases of these elements, in the same method. Most of those were relaxed by a learned potential and then loosely by DFT, which in a few left the potential's cell as it was.", "In our tests the cohesive energies of 22 transition metals missed by 0.4 eV per atom on average, and a compound carries its elements' errors in proportion.", "The states at the Fermi level are averaged over about 0.1 eV.", "Our list of phases has no other structure of this formula, so none was compared.", "Without a U, r²SCAN can turn an insulating oxide or halide with moments into a metal.", "r²SCAN can give a metal moments that are too large, or that the real one lacks, and can choose the wrong order.", "r²SCAN's large moments on Mn made several metals' volumes over 5% too large in our tests."], "caution": "Some of these results are doubtful; see the notes after them.", "values": {"formation_energy_eV_per_atom": -1.545, "energy_above_hull_meV_per_atom": 116, "cohesive_energy_eV_per_atom": 4.48, "band_gap_eV": 0.0, "states_at_fermi_level_per_eV_per_atom": 0.23, "unenhanced_sommerfeld_coefficient_mJ_per_K2_per_mol_of_atoms": 0.54, "density_g_per_cm3": 5.44, "volume_Å3_per_atom": 13.48, "magnetic_order": "antiferromagnetic", "kind_of_order_is_decided_in_this_method": true, "net_moment_μB_per_formula_unit": 0.0, "dimensions_of_bonding": 3, "is_polar": false, "nearest_neighbours_Å": {"Mn–O": 2.06, "Mn–Se": 2.73}, "neighbours": {"Mn": "5 O (4 at 2.06 and 1 at 2.39 Å) and 1 Se at 2.73 Å [MnO₅Se octahedron, uneven bonds, angles 84 to 96°]", "O": "5 Mn (4 at 2.06 and 1 at 2.39 Å)", "Se": "2 Mn at 2.73 Å and 4 Se at 2.89 Å"}, "shortest_distances_of_other_pairs_Å": {"Mn–Mn": 2.89}, "lowest_mixture_of_other_formulas": [{"formula": "Mn3O4", "space_group": "I4_1/amd", "share_of_atoms": 0.7, "formation_energy_eV_per_atom": -2.083}, {"formula": "MnSe2", "space_group": "P-3m1", "share_of_atoms": 0.3, "formation_energy_eV_per_atom": -0.675, "structure_is_by_analogy": true}], "energy_above_that_mixture_meV_per_atom": 116}, "structure": {"cell": {"a": 2.89, "c": 16.137}, "sites": [["Mn", "4e", 0, 0, 0.1692], ["O", "4e", 0, 0, 0.3172], ["Se", "2a", 0, 0, 0]], "relaxed_in": "r²SCAN", "before_relaxation": {"source": "a calculated one from the Alexandria database", "space_group": "P-3m1", "cell": {"a": 3.532, "c": 6.511}, "sites": [["Mn", "2d", "1/3", "2/3", 0.3024], ["O", "2d", "1/3", "2/3", 0.6335], ["Se", "1a", 0, 0, 0]]}}, "notes_on_the_results": {"notes": ["The crystal's relaxation began in space group P-3m1 with 5 atoms in the primitive cell, and didn't keep that symmetry, though it ended within 0.03 Å of some that it had lacked.", "Through its 5 O and 1 Se, Mn shares edges with 8 Mn, and corners with 5 Mn (Mn–O/Se–Mn 168 to 180°).", "The formation energy is relative to antiferromagnetic δ-Mn (lower in r²SCAN than its usual form), O₂ molecules and trigonal Se.", "The MnSe₂ in the mixture lies 46 meV per atom below a measured form, which is in space group Pa-3 (COD 1010097).", "The pattern of the opposed spins is in doubt, since the order that was lowest in rougher runs seems to lack a change of structure by which the ground state gained.", "Against the structure on which the magnetic orders were first compared, the lowest one's relaxation strains the crystal by up to 40.3% and shifts atoms by up to 0.95 Å."]}, "run_times": {"relaxation_and_ground_state": ["The learned potential PET-OMat, first guess at the structure, which DFT may not use (5 atoms): 9 s on 4 vCPUs (Intel Xeon).", "r²SCAN single point, 21 runs (spin-polarised): from 9 s (5 atoms, 196 k-points) to 44 s (5 atoms, 1,575 k-points) on 4 vCPUs, summing to 6.5 min.", "r²SCAN single point, 12 runs (spin-polarised): from 5 s (10 atoms, 288 k-points, light settings) to 18 s (10 atoms, 630 k-points) on 16 vCPUs, summing to 1.7 min.", "r²SCAN relaxation, 12 runs (spin-polarised): from 6 s (5 atoms, 726 k-points, 5 steps) to 2.3 min (20 atoms, 225 k-points, 15 steps) on 16 vCPUs, summing to 5.0 min.", "r²SCAN single point with band energies (10 atoms, 630 k-points, bands at 292 k-points, spin-polarised): 16 s on 16 vCPUs (AMD EPYC).", "Together these used 2.3 vCPU-hours."]}}